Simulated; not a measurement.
{"material": "ZrSi₂ on F-terminated diamond(110)", "family": "contacts to diamond", "design": {"semiconductor": "diamond", "face": "(110)", "contact": "ZrSi2", "termination": "F"}, "name": "ZrSi₂ on F-terminated diamond(110)", "semiconductor": "diamond", "semiconductor_face": "(110)", "contact": "ZrSi2", "contact_structure": "C49", "contact_space_group": "Cmcm", "spin": "none, so any magnetic order is left out", "terminating_element": "F", "segregated_element": null, "method": "Periodic cells of alternating semiconductor and contact, each with two interfaces and its own orientation of the contact, which takes the strain. The learned potential PET-MAD chose each cell's endings and arrangement. Our DFT code then relaxed all but the semiconductor's middle in r²SCAN (PAW, 480 eV). A barrier joins r²SCAN's Fermi level to the bulk's HSE06 band edges through the electrostatic potential in that middle, with spin–orbit coupling in the valence edge. It and the interface energy are means of the cell's two interfaces. The interface energy is against the bulk semiconductor and the strained contact, whose strain energy is the learned potential's, at the chemical potentials given, which are in the middle of any range that is left free, and against the pure element for any added atoms. That with no reservoir has each cell at the potentials that favour it least, of those that the two crystals allow. A relaxation has settled once its forces are under 0.12 eV/Å and the next step promises under 0.03 eV, or once they are under 0.35 eV/Å and two steps have gained under 0.03 eV.", "check_against_measurements": {"summary": "This method failed its comparison with measurements on such contacts. Against published hole barriers of 38 contacts on bare or terminated diamond, it was 0.62 eV off (root mean square), and 0.31 eV too high on average. The difference between two contacts or terminations was 0.66 eV off, which ties with the 0.67 eV of predicting none. Compounds and interface energies are unchecked. That comparison came before terminated faces were made to keep their order, and a rerun of most of those cases was no better. The calculated gap is 5.30 eV, against a measured 5.47 (as quoted by Baumann and Nemanich, Journal of Applied Physics 83, 2072, 1998). So these values are this method's, and aren't known to be a real contact's.", "properties": {}}, "notes": ["the interface energy includes the added atoms' binding, against their own gas or crystal, so it can be negative", "every interface is clean and at 0 K; the search lets the outer 3 to 4 Å of each crystal mix, which for a reactive metal can take up most or all of the contact, as that may be only 11 Å thick", "the search is short and can miss the lowest arrangement, and the barriers have no image lowering or band bending", "the k-mesh is shifted to leave out the zone's centre, so states at a band's very edge aren't sampled; a negative barrier means that the Fermi level lies in the band, and its size is rough", "VASP supplied the band edges' small steps from the k-mesh to the true extrema, and the spin–orbit shift", "each face has one terminating atom for each of its outer atoms, and the search favoured arrangements that keep that layer on it under the contact"], "caution": "Some of these results are doubtful; see the notes after them.", "electron_barrier_eV": 0.3, "hole_barrier_eV": 4.99, "hse06_band_gap_eV": 5.3, "interface_energy_J_per_m2": -3.16, "interface_energy_with_no_reservoir_J_per_m2": -2.56, "values_are": "means over the cells", "cells_without_a_result": 0, "barrier_standard_error_eV": 0.13, "barrier_standard_error_is": "from the 0.23 eV by which such a contact's cells usually scatter", "chemical_potentials_against_the_elements_eV": {"C": 0.0, "Zr": -0.99, "Si": -0.5}, "cells": [{"contact_face": "(010)", "contact_strains_percent": [3.0, -3.4], "area_angstrom2": 53.8, "formula": "C168F24Si40Zr24", "electron_barrier_eV": 0.28, "hole_barrier_eV": 5.01, "interface_energy_J_per_m2": -3.12, "k_mesh": [4, 4, 1], "largest_force_eV_per_angstrom": 0.251, "relaxation_settled": false, "thickest_mixed_layer_angstrom": 0.0, "contact_atoms": 64, "contact_atoms_over_3.6_angstrom_from_the_semiconductors": 64, "structure_from_the_learned_potential": {"lattice_angstrom": [[0.0, 7.121, 0.0], [-7.553, 0.0, 0.0], [-3.329, -1.795, 41.198]], "species": ["Zr", "Zr", "Zr", "Zr", "Si", "Si", "Si", "Si", "Si", "Si", "Si", "Si", "Zr", "Zr", "Zr", "Zr", "F", "F", "F", "F", "F", "F", "F", "F", "F", "F", "F", "F", "C", "C", "C", "C", "C", "C", "C", "C", "C", "C", "C", "C", "C", "C", "C", "C", "C", "C", "C", "C", "C", "C", "C", "C", "C", "C", "C", "C", "C", "C", "C", "C", "C", "C", "C", "C", "C", "C", "C", "C", "C", "C", "C", "C", "C", "C", "C", "C", "C", "C", "C", "C", "C", "C", "C", "C", "C", "C", "C", "C", "C", "C", "C", "C", "C", "C", "C", "C", "C", "C", "C", "C", "C", "C", "C", "C", "C", "C", "C", "C", "C", "C", "C", "C", "C", "C", "C", "C", "C", "C", "C", "C", "C", "C", "C", "C", "C", "C", "C", "C", "C", "C", "C", "C", "C", "C", "C", "C", "C", "C", "C", "C", "C", "C", "C", "C", "C", "C", "C", "C", "C", "C", "C", "C", "C", "C", "C", "C", "C", "C", "C", "C", "C", "C", "C", "C", "C", "C", "C", "C", "C", "C", "C", "C", "C", "C", "C", "C", "C", "C", "C", "C", "C", "C", "C", "C", "C", "C", "C", "C", "C", "C", "C", "C", "C", "C", "C", "C", "F", "F", "F", "F", "F", "F", "F", "F", "F", "F", "F", "F", "Zr", "Zr", "Zr", "Zr", "Si", "Si", "Si", "Si", "Si", "Si", "Si", "Si", "Zr", "Zr", "Zr", "Zr", "Si", "Si", "Si", "Si", "Si", "Si", "Si", "Si", "Zr", "Zr", "Zr", "Zr", "Si", "Si", "Si", "Si", "Si", "Si", "Si", "Si", "Zr", "Zr", "Zr", "Zr", "Si", "Si", "Si", "Si", "Si", "Si", "Si", "Si"], "cartesian_positions_angstrom": [[-6.709, 0.443, -14.71], [-2.932, 4.004, -14.71], [-6.709, 4.003, -14.709], [-2.933, 0.443, -14.709], [-1.046, 5.78, -13.861], [-1.046, 2.219, -13.861], [-4.822, 5.792, -13.862], [-4.822, 2.231, -13.861], [-6.71, 5.79, -12.36], [-2.934, 5.783, -12.359], [-6.71, 2.222, -12.36], [-2.934, 2.229, -12.359], [-1.047, 0.444, -11.641], [-1.038, 4.004, -11.644], [-4.815, 0.445, -11.638], [-4.822, 4.006, -11.64], [-1.269, 1.369, -9.403], [-1.262, 4.919, -9.41], [-5.044, 6.641, -9.396], [-5.027, 3.085, -9.4], [-3.777, 4.913, -9.4], [-7.559, 3.079, -9.39], [-3.78, 1.355, -9.399], [-7.56, 6.638, -9.389], [-6.299, 4.925, -9.388], [-6.302, 1.365, -9.382], [-2.521, 3.073, -9.374], [-2.523, 6.624, -9.368], [-6.305, 4.416, -8.11], [-7.562, 0.03, -8.108], [-5.046, 3.595, -8.104], [-7.563, 3.595, -8.109], [-1.267, 4.418, -8.108], [-3.787, 4.412, -8.106], [-6.304, 0.852, -8.107], [-2.525, 3.592, -8.103], [-5.045, 0.035, -8.102], [-3.785, 0.856, -8.107], [-1.267, 0.855, -8.102], [-2.526, 0.035, -8.101], [-5.044, 2.655, -6.923], [-7.559, 6.214, -6.919], [-3.788, 5.357, -6.922], [-6.301, 5.351, -6.922], [-1.267, 5.357, -6.923], [-3.785, 1.797, -6.92], [-5.046, 6.21, -6.924], [-1.262, 1.803, -6.921], [-6.3, 1.793, -6.922], [-2.524, 2.657, -6.916], [-2.527, 6.212, -6.916], [-7.557, 2.657, -6.922], [-3.784, 4.451, -5.661], [-3.782, 0.89, -5.657], [-5.042, 7.122, -5.66], [-7.559, 7.122, -5.658], [-5.04, 3.561, -5.662], [-7.554, 3.561, -5.658], [-2.526, 3.56, -5.653], [-6.301, 0.891, -5.659], [-1.266, 0.888, -5.66], [-6.298, 4.45, -5.66], [-2.523, -0.001, -5.659], [-1.262, 4.447, -5.658], [-2.522, 2.668, -4.397], [-5.04, 6.23, -4.402], [-3.784, 5.34, -4.402], [-5.042, 2.671, -4.405], [-6.299, 5.342, -4.404], [-0.006, 6.228, -4.401], [-1.262, 5.339, -4.399], [-6.297, 1.779, -4.4], [-3.784, 1.78, -4.4], [-2.522, 6.224, -4.403], [-1.262, 1.781, -4.405], [-7.554, 2.669, -4.402], [0.0, 0.0, -3.147], [-1.259, 4.451, -3.147], [0.0, 3.561, -3.147], [-1.259, 0.89, -3.147], [-5.036, 0.0, -3.147], [-6.294, 4.451, -3.147], [-5.036, 3.561, -3.147], [-6.294, 0.89, -3.147], [-2.518, 0.0, -3.147], [-3.777, 4.451, -3.147], [-2.518, 3.561, -3.147], [-3.777, 0.89, -3.147], [-6.294, 1.78, -1.888], [0.0, 6.231, -1.888], [-6.294, 5.341, -1.888], [0.0, 2.67, -1.888], [-3.777, 1.78, -1.888], [-5.036, 6.231, -1.888], [-3.777, 5.341, -1.888], [-5.036, 2.67, -1.888], [-1.259, 1.78, -1.888], [-2.518, 6.231, -1.888], [-1.259, 5.341, -1.888], [-2.518, 2.67, -1.888], [-5.036, 3.561, -0.629], [-6.294, 0.89, -0.629], [-5.036, 0.0, -0.629], [-6.294, 4.451, -0.629], [-2.518, 3.561, -0.629], [-3.777, 0.89, -0.629], [-2.518, 0.0, -0.629], [-3.777, 4.451, -0.629], [0.0, 3.561, -0.629], [-1.259, 0.89, -0.629], [0.0, 0.0, -0.629], [-1.259, 4.451, -0.629], [-3.777, 5.341, 0.629], [-5.036, 2.67, 0.629], [-3.777, 1.78, 0.629], [-5.036, 6.231, 0.629], [-1.259, 5.341, 0.629], [-2.518, 2.67, 0.629], [-1.259, 1.78, 0.629], [-2.518, 6.231, 0.629], [-6.294, 5.341, 0.629], [-7.553, 2.67, 0.629], [-6.294, 1.78, 0.629], [-7.553, 6.231, 0.629], [-2.518, 0.0, 1.888], [-3.777, 4.451, 1.888], [-2.518, 3.561, 1.888], [-3.777, 0.89, 1.888], [0.0, 0.0, 1.888], [-1.259, 4.451, 1.888], [0.0, 3.561, 1.888], [-1.259, 0.89, 1.888], [-5.036, 0.0, 1.888], [-6.294, 4.451, 1.888], [-5.036, 3.561, 1.888], [-6.294, 0.89, 1.888], [-1.259, 1.78, 3.147], [-2.518, 6.231, 3.147], [-1.259, 5.341, 3.147], [-2.518, 2.67, 3.147], [-6.294, 1.78, 3.147], [-7.553, 6.231, 3.147], [-6.294, 5.341, 3.147], [-7.553, 2.67, 3.147], [-3.777, 1.78, 3.147], [-5.036, 6.231, 3.147], [-3.777, 5.341, 3.147], [-5.036, 2.67, 3.147], [-5.039, 3.56, 4.402], [-3.774, 0.889, 4.398], [-7.556, 3.563, 4.401], [-3.778, 4.448, 4.402], [-5.032, 0.001, 4.399], [-2.517, 0.002, 4.399], [0.003, 0.002, 4.398], [-6.292, 0.89, 4.401], [-6.297, 4.45, 4.401], [-1.256, 0.89, 4.4], [-2.521, 3.56, 4.396], [-1.265, 4.451, 4.403], [-5.042, 2.667, 5.661], [-1.257, 1.785, 5.657], [-7.555, 2.671, 5.656], [-7.556, 6.231, 5.653], [-6.3, 1.779, 5.66], [-3.774, 1.783, 5.658], [-2.521, 6.232, 5.657], [-2.513, 2.674, 5.656], [-1.264, 5.343, 5.663], [-5.035, 6.234, 5.655], [-3.78, 5.343, 5.656], [-6.292, 5.345, 5.656], [-7.558, 0.015, 6.918], [-2.512, 3.579, 6.924], [-5.031, 3.581, 6.916], [-5.04, 0.018, 6.916], [-0.003, 3.577, 6.92], [-2.526, 0.018, 6.92], [-1.266, 0.872, 6.918], [-3.781, 0.876, 6.928], [-3.77, 4.435, 6.919], [-1.261, 4.436, 6.925], [-6.292, 4.429, 6.921], [-6.301, 0.871, 6.924], [-5.04, 2.64, 8.099], [-2.524, 6.201, 8.1], [-0.003, 2.638, 8.1], [-5.038, 6.199, 8.098], [-2.521, 2.637, 8.099], [0.002, 6.198, 8.101], [-6.295, 5.374, 8.108], [-1.263, 1.817, 8.105], [-3.775, 1.823, 8.108], [-3.777, 5.38, 8.103], [-6.304, 1.82, 8.102], [-1.264, 5.383, 8.111], [-7.55, 6.735, 9.367], [-5.042, 6.725, 9.368], [-5.034, 3.173, 9.368], [-0.005, 3.168, 9.367], [-2.522, 6.725, 9.384], [-2.519, 3.168, 9.386], [-1.258, 1.314, 9.396], [-3.773, 1.327, 9.398], [-3.766, 4.882, 9.397], [-1.256, 4.886, 9.399], [-6.3, 4.876, 9.422], [-6.286, 1.332, 9.418], [-2.486, 2.202, 11.624], [-2.496, 5.763, 11.624], [-6.261, 5.767, 11.648], [-6.271, 2.207, 11.648], [-0.604, 3.99, 12.349], [-0.604, 0.421, 12.349], [-4.377, 3.981, 12.35], [-4.378, 0.428, 12.35], [-2.488, 0.419, 13.856], [-2.488, 3.979, 13.856], [-6.265, 0.434, 13.864], [-6.265, 3.994, 13.864], [-0.601, 2.207, 14.706], [-4.374, 5.767, 14.706], [-0.601, 5.767, 14.707], [-4.374, 2.207, 14.708], [-6.266, 2.208, 16.841], [-6.266, 5.768, 16.841], [-2.489, 2.207, 16.842], [-2.49, 5.768, 16.842], [-0.6, 3.988, 16.879], [-0.6, 0.427, 16.879], [-4.376, 3.988, 16.879], [-4.376, 0.427, 16.879], [-6.264, 3.987, 19.01], [-6.264, 0.427, 19.01], [-2.487, 3.987, 19.01], [-2.487, 0.426, 19.01], [-0.6, 2.208, 19.838], [-0.6, 5.768, 19.838], [-4.376, 2.208, 19.838], [-4.376, 5.768, 19.838], [-6.263, 2.209, 21.354], [-6.263, 5.77, 21.354], [-2.486, 2.209, 21.354], [-2.486, 5.77, 21.354], [-0.597, 0.429, 22.184], [-0.597, 3.989, 22.184], [-4.373, 0.428, 22.184], [-4.373, 3.989, 22.184], [-6.264, 0.429, 24.316], [-6.264, 3.99, 24.316], [-2.487, 0.429, 24.316], [-2.487, 3.99, 24.316], [-0.598, 2.209, 24.352], [-0.597, 5.77, 24.352], [-4.374, 2.209, 24.352], [-4.374, 5.77, 24.352]]}, "structure_relaxed_in_r2scan": {"lattice_angstrom": [[0.0, 7.121, 0.0], [-7.553, 0.0, 0.0], [-3.344, -1.837, 42.624]], "species": ["Zr", "Zr", "Zr", "Zr", "Si", "Si", "Si", "Si", "Si", "Si", "Si", "Si", "Zr", "Zr", "Zr", "Zr", "F", "F", "F", "F", "F", "F", "F", "F", "F", "F", "F", "F", "C", "C", "C", "C", "C", "C", "C", "C", "C", "C", "C", "C", "C", "C", "C", "C", "C", "C", "C", "C", "C", "C", "C", "C", "C", "C", "C", "C", "C", "C", "C", "C", "C", "C", "C", "C", "C", "C", "C", "C", "C", "C", "C", "C", "C", "C", "C", "C", "C", "C", "C", "C", "C", "C", "C", "C", "C", "C", "C", "C", "C", "C", "C", "C", "C", "C", "C", "C", "C", "C", "C", "C", "C", "C", "C", "C", "C", "C", "C", "C", "C", "C", "C", "C", "C", "C", "C", "C", "C", "C", "C", "C", "C", "C", "C", "C", "C", "C", "C", "C", "C", "C", "C", "C", "C", "C", "C", "C", "C", "C", "C", "C", "C", "C", "C", "C", "C", "C", "C", "C", "C", "C", "C", "C", "C", "C", "C", "C", "C", "C", "C", "C", "C", "C", "C", "C", "C", "C", "C", "C", "C", "C", "C", "C", "C", "C", "C", "C", "C", "C", "C", "C", "C", "C", "C", "C", "C", "C", "C", "C", "C", "C", "C", "C", "C", "C", "C", "C", "F", "F", "F", "F", "F", "F", "F", "F", "F", "F", "F", "F", "Zr", "Zr", "Zr", "Zr", "Si", "Si", "Si", "Si", "Si", "Si", "Si", "Si", "Zr", "Zr", "Zr", "Zr", "Si", "Si", "Si", "Si", "Si", "Si", "Si", "Si", "Zr", "Zr", "Zr", "Zr", "Si", "Si", "Si", "Si", "Si", "Si", "Si", "Si", "Zr", "Zr", "Zr", "Zr", "Si", "Si", "Si", "Si", "Si", "Si", "Si", "Si"], "cartesian_positions_angstrom": [[-6.7, 0.443, -15.526], [-2.923, 4.004, -15.526], [-6.7, 4.004, -15.526], [-2.922, 0.443, -15.526], [-1.034, 5.786, -14.622], [-1.034, 2.225, -14.621], [-4.811, 5.782, -14.623], [-4.811, 2.222, -14.622], [-6.7, 5.783, -12.999], [-2.923, 5.785, -12.999], [-6.7, 2.224, -12.998], [-2.923, 2.223, -12.998], [-1.034, 0.445, -12.537], [-1.036, 4.006, -12.539], [-4.813, 0.441, -12.541], [-4.81, 4.002, -12.539], [-1.256, 1.367, -9.382], [-1.259, 4.921, -9.383], [-5.037, 6.638, -9.372], [-5.036, 3.076, -9.373], [-3.781, 4.924, -9.378], [-7.555, 3.081, -9.372], [-3.779, 1.365, -9.377], [-7.552, 6.632, -9.371], [-6.301, 4.926, -9.374], [-6.293, 1.361, -9.374], [-2.519, 3.077, -9.369], [-2.521, 6.638, -9.37], [-6.295, 4.421, -8.122], [-7.556, 0.027, -8.123], [-5.037, 3.587, -8.121], [-7.555, 3.59, -8.122], [-1.261, 4.421, -8.125], [-3.779, 4.421, -8.125], [-6.296, 0.857, -8.122], [-2.52, 3.589, -8.122], [-5.035, 0.028, -8.121], [-3.779, 0.862, -8.124], [-1.26, 0.862, -8.126], [-2.52, 0.032, -8.123], [-5.035, 2.657, -6.925], [-7.556, 6.218, -6.926], [-3.779, 5.352, -6.928], [-6.296, 5.354, -6.926], [-1.261, 5.353, -6.929], [-3.777, 1.792, -6.927], [-5.036, 6.217, -6.925], [-1.258, 1.794, -6.929], [-6.294, 1.792, -6.926], [-2.518, 2.658, -6.926], [-2.52, 6.218, -6.93], [-7.553, 2.659, -6.926], [-3.777, 4.451, -5.667], [-3.778, 0.89, -5.666], [-5.036, 7.12, -5.665], [-7.553, 7.12, -5.666], [-5.036, 3.561, -5.665], [-7.554, 3.561, -5.666], [-2.519, 3.561, -5.666], [-6.295, 0.889, -5.665], [-1.259, 0.89, -5.667], [-6.295, 4.45, -5.665], [-2.519, -0.002, -5.667], [-1.26, 4.45, -5.668], [-2.519, 2.669, -4.408], [-5.036, 6.231, -4.406], [-3.778, 5.341, -4.408], [-5.037, 2.671, -4.406], [-6.294, 5.342, -4.407], [-0.0, 6.23, -4.407], [-1.259, 5.341, -4.408], [-6.295, 1.782, -4.407], [-3.78, 1.782, -4.407], [-2.518, 6.229, -4.407], [-1.259, 1.78, -4.406], [-7.554, 2.67, -4.408], [0.0, 0.0, -3.147], [-1.259, 4.451, -3.147], [0.0, 3.561, -3.147], [-1.259, 0.89, -3.147], [-5.036, 0.0, -3.147], [-6.294, 4.451, -3.147], [-5.036, 3.561, -3.147], [-6.294, 0.89, -3.147], [-2.518, 0.0, -3.147], [-3.777, 4.451, -3.147], [-2.518, 3.561, -3.147], [-3.777, 0.89, -3.147], [-6.294, 1.78, -1.888], [0.0, 6.231, -1.888], [-6.294, 5.341, -1.888], [0.0, 2.67, -1.888], [-3.777, 1.78, -1.888], [-5.036, 6.231, -1.888], [-3.777, 5.341, -1.888], [-5.036, 2.67, -1.888], [-1.259, 1.78, -1.888], [-2.518, 6.231, -1.888], [-1.259, 5.341, -1.888], [-2.518, 2.67, -1.888], [-5.036, 3.561, -0.629], [-6.294, 0.89, -0.629], [-5.036, 0.0, -0.629], [-6.294, 4.451, -0.629], [-2.518, 3.561, -0.629], [-3.777, 0.89, -0.629], [-2.518, 0.0, -0.629], [-3.777, 4.451, -0.629], [0.0, 3.561, -0.629], [-1.259, 0.89, -0.629], [0.0, 0.0, -0.629], [-1.259, 4.451, -0.629], [-3.777, 5.341, 0.629], [-5.036, 2.67, 0.629], [-3.777, 1.78, 0.629], [-5.036, 6.231, 0.629], [-1.259, 5.341, 0.629], [-2.518, 2.67, 0.629], [-1.259, 1.78, 0.629], [-2.518, 6.231, 0.629], [-6.294, 5.341, 0.629], [-7.553, 2.67, 0.629], [-6.294, 1.78, 0.629], [-7.553, 6.231, 0.629], [-2.518, 0.0, 1.888], [-3.777, 4.451, 1.888], [-2.518, 3.561, 1.888], [-3.777, 0.89, 1.888], [0.0, 0.0, 1.888], [-1.259, 4.451, 1.888], [0.0, 3.561, 1.888], [-1.259, 0.89, 1.888], [-5.036, 0.0, 1.888], [-6.294, 4.451, 1.888], [-5.036, 3.561, 1.888], [-6.294, 0.89, 1.888], [-1.259, 1.78, 3.147], [-2.518, 6.231, 3.147], [-1.259, 5.341, 3.147], [-2.518, 2.67, 3.147], [-6.294, 1.78, 3.147], [-7.553, 6.231, 3.147], [-6.294, 5.341, 3.147], [-7.553, 2.67, 3.147], [-3.777, 1.78, 3.147], [-5.036, 6.231, 3.147], [-3.777, 5.341, 3.147], [-5.036, 2.67, 3.147], [-5.04, 3.562, 4.406], [-3.773, 0.89, 4.409], [-7.556, 3.561, 4.404], [-3.781, 4.45, 4.408], [-5.032, 0.0, 4.404], [-2.514, -0.0, 4.407], [0.006, -0.0, 4.405], [-6.29, 0.889, 4.408], [-6.299, 4.451, 4.409], [-1.254, 0.888, 4.409], [-2.522, 3.561, 4.407], [-1.262, 4.45, 4.41], [-5.036, 2.671, 5.661], [-1.258, 1.782, 5.669], [-7.552, 2.673, 5.662], [-7.553, 6.232, 5.661], [-6.295, 1.779, 5.668], [-3.776, 1.781, 5.669], [-2.517, 6.232, 5.664], [-2.518, 2.672, 5.664], [-1.258, 5.341, 5.671], [-5.036, 6.232, 5.661], [-3.777, 5.343, 5.669], [-6.294, 5.342, 5.669], [-7.556, 0.01, 6.918], [-2.511, 3.572, 6.921], [-5.031, 3.573, 6.917], [-5.041, 0.009, 6.918], [0.004, 3.571, 6.918], [-2.524, 0.013, 6.92], [-1.264, 0.876, 6.938], [-3.783, 0.878, 6.937], [-3.768, 4.436, 6.936], [-1.254, 4.438, 6.94], [-6.291, 4.435, 6.94], [-6.298, 0.875, 6.941], [-5.039, 2.653, 8.112], [-2.516, 6.214, 8.113], [-0.001, 2.649, 8.111], [-5.036, 6.206, 8.108], [-2.518, 2.652, 8.112], [0.002, 6.209, 8.111], [-6.294, 5.373, 8.145], [-1.26, 1.817, 8.141], [-3.778, 1.821, 8.137], [-3.774, 5.378, 8.138], [-6.296, 1.817, 8.143], [-1.259, 5.38, 8.142], [-7.539, 6.793, 9.322], [-5.037, 6.788, 9.319], [-5.044, 3.237, 9.325], [-0.006, 3.231, 9.323], [-2.512, 6.788, 9.334], [-2.524, 3.226, 9.333], [-1.257, 1.383, 9.435], [-3.776, 1.39, 9.431], [-3.778, 4.942, 9.43], [-1.262, 4.943, 9.434], [-6.296, 4.948, 9.453], [-6.287, 1.39, 9.451], [-2.501, 2.165, 12.285], [-2.482, 5.726, 12.286], [-6.278, 5.718, 12.283], [-6.259, 2.157, 12.279], [-0.603, 3.932, 12.759], [-0.603, 0.39, 12.759], [-4.38, 3.95, 12.759], [-4.38, 0.371, 12.76], [-2.491, 0.383, 14.371], [-2.491, 3.944, 14.371], [-6.268, 0.382, 14.37], [-6.268, 3.941, 14.37], [-0.602, 2.163, 15.275], [-4.379, 5.724, 15.275], [-0.602, 5.724, 15.274], [-4.379, 2.163, 15.274], [-6.266, 2.164, 17.41], [-6.268, 5.725, 17.41], [-2.491, 2.165, 17.41], [-2.49, 5.725, 17.41], [-0.602, 3.944, 17.446], [-0.602, 0.384, 17.446], [-4.379, 3.945, 17.446], [-4.379, 0.384, 17.446], [-6.267, 3.946, 19.59], [-6.267, 0.385, 19.59], [-2.491, 3.946, 19.59], [-2.491, 0.385, 19.59], [-0.602, 2.166, 20.451], [-0.602, 5.726, 20.451], [-4.379, 2.166, 20.451], [-4.379, 5.726, 20.451], [-6.267, 2.166, 21.929], [-6.267, 5.727, 21.93], [-2.49, 2.166, 21.929], [-2.49, 5.727, 21.929], [-0.602, 0.386, 22.789], [-0.602, 3.947, 22.789], [-4.378, 0.386, 22.789], [-4.378, 3.947, 22.789], [-6.267, 0.386, 24.931], [-6.267, 3.947, 24.931], [-2.49, 0.386, 24.931], [-2.49, 3.947, 24.931], [-0.602, 2.167, 24.967], [-0.602, 5.727, 24.967], [-4.379, 2.167, 24.967], [-4.379, 5.727, 24.967]]}}, {"contact_face": "(010)", "contact_strains_percent": [2.4, -2.9], "area_angstrom2": 53.8, "formula": "C180F24Si40Zr24", "electron_barrier_eV": 0.29, "hole_barrier_eV": 5.01, "interface_energy_J_per_m2": -3.22, "k_mesh": [4, 4, 1], "largest_force_eV_per_angstrom": 0.279, "relaxation_settled": false, "thickest_mixed_layer_angstrom": 0.0, "contact_atoms": 64, "contact_atoms_over_3.6_angstrom_from_the_semiconductors": 64, "structure_from_the_learned_potential": {"lattice_angstrom": [[0.0, 7.121, 0.0], [-7.553, 0.0, 0.0], [-1.644, -1.813, 42.516]], "species": ["Zr", "Zr", "Zr", "Zr", "Si", "Si", "Si", "Si", "Si", "Si", "Si", "Si", "Zr", "Zr", "Zr", "Zr", "F", "F", "F", "F", "F", "F", "F", "F", "F", "F", "F", "F", "C", "C", "C", "C", "C", "C", "C", "C", "C", "C", "C", "C", "C", "C", "C", "C", "C", "C", "C", "C", "C", "C", "C", "C", "C", "C", "C", "C", "C", "C", "C", "C", "C", "C", "C", "C", "C", "C", "C", "C", "C", "C", "C", "C", "C", "C", "C", "C", "C", "C", "C", "C", "C", "C", "C", "C", "C", "C", "C", "C", "C", "C", "C", "C", "C", "C", "C", "C", "C", "C", "C", "C", "C", "C", "C", "C", "C", "C", "C", "C", "C", "C", "C", "C", "C", "C", "C", "C", "C", "C", "C", "C", "C", "C", "C", "C", "C", "C", "C", "C", "C", "C", "C", "C", "C", "C", "C", "C", "C", "C", "C", "C", "C", "C", "C", "C", "C", "C", "C", "C", "C", "C", "C", "C", "C", "C", "C", "C", "C", "C", "C", "C", "C", "C", "C", "C", "C", "C", "C", "C", "C", "C", "C", "C", "C", "C", "C", "C", "C", "C", "C", "C", "C", "C", "C", "C", "C", "C", "C", "C", "C", "C", "C", "C", "C", "C", "C", "C", "C", "C", "C", "C", "C", "C", "C", "C", "C", "C", "C", "C", "F", "F", "F", "F", "F", "F", "F", "F", "F", "F", "F", "F", "Zr", "Zr", "Zr", "Zr", "Si", "Si", "Si", "Si", "Si", "Si", "Si", "Si", "Zr", "Zr", "Zr", "Zr", "Si", "Si", "Si", "Si", "Si", "Si", "Si", "Si", "Zr", "Zr", "Zr", "Zr", "Si", "Si", "Si", "Si", "Si", "Si", "Si", "Si", "Zr", "Zr", "Zr", "Zr", "Si", "Si", "Si", "Si", "Si", "Si", "Si", "Si"], "cartesian_positions_angstrom": [[-0.014, 5.858, -14.753], [-0.014, 2.298, -14.753], [-3.789, 5.854, -14.749], [-3.789, 2.294, -14.749], [-5.688, 0.515, -13.918], [-5.688, 4.075, -13.918], [-1.892, 0.515, -13.913], [-1.892, 4.076, -13.912], [-5.692, 5.856, -12.351], [-5.692, 2.296, -12.35], [-1.89, 2.296, -12.346], [-1.89, 5.857, -12.346], [-3.794, 0.515, -11.741], [-3.792, 4.075, -11.739], [-0.013, 4.073, -11.656], [-0.012, 0.512, -11.656], [-3.764, 1.314, -9.457], [-3.76, 4.882, -9.454], [-6.283, 1.307, -9.437], [-1.252, 4.884, -9.436], [-1.24, 1.323, -9.432], [-6.302, 4.891, -9.43], [-7.549, 3.051, -9.396], [-0.013, 6.599, -9.394], [-2.517, 6.593, -9.379], [-5.026, 3.046, -9.363], [-5.032, 6.608, -9.36], [-2.518, 3.032, -9.356], [-1.258, 4.416, -8.131], [-6.295, 0.849, -8.13], [-3.773, 0.853, -8.126], [-6.296, 4.416, -8.125], [-3.77, 4.418, -8.125], [-1.252, 0.852, -8.124], [-2.516, 3.595, -8.112], [-5.035, 0.032, -8.112], [-5.027, 3.594, -8.111], [-2.511, 0.03, -8.111], [-0.0, 0.025, -8.111], [-7.553, 3.59, -8.11], [-3.771, 1.801, -6.941], [-3.779, 5.363, -6.939], [-1.26, 5.358, -6.939], [-1.252, 1.797, -6.938], [-6.295, 1.793, -6.937], [-6.292, 5.359, -6.936], [-7.55, 2.654, -6.93], [-7.549, 6.212, -6.928], [-2.526, 6.222, -6.927], [-5.032, 6.222, -6.926], [-5.032, 2.657, -6.925], [-2.51, 2.66, -6.922], [-1.256, 0.883, -5.676], [-3.772, 4.453, -5.672], [-3.778, 0.887, -5.672], [-0.003, 0.001, -5.67], [-6.29, 4.448, -5.67], [-6.297, 0.882, -5.67], [-2.523, 0.003, -5.669], [-0.004, 3.562, -5.668], [-1.26, 4.449, -5.668], [-5.034, 0.008, -5.667], [-5.035, 3.563, -5.666], [-2.518, 3.569, -5.661], [-1.261, 1.781, -4.419], [-5.034, 6.223, -4.418], [-3.773, 1.786, -4.415], [-3.776, 5.353, -4.412], [-5.032, 2.662, -4.412], [-2.512, 2.664, -4.412], [-7.552, 2.66, -4.412], [-2.522, 6.229, -4.411], [-1.265, 5.351, -4.41], [-6.297, 5.353, -4.408], [-0.005, 6.226, -4.408], [-6.293, 1.785, -4.408], [0.0, 0.0, -3.147], [-1.259, 4.451, -3.147], [0.0, 3.561, -3.147], [-1.259, 0.89, -3.147], [-5.036, 0.0, -3.147], [-6.294, 4.451, -3.147], [-5.036, 3.561, -3.147], [-6.294, 0.89, -3.147], [-2.518, 0.0, -3.147], [-3.777, 4.451, -3.147], [-2.518, 3.561, -3.147], [-3.777, 0.89, -3.147], [-6.294, 1.78, -1.888], [0.0, 6.231, -1.888], [-6.294, 5.341, -1.888], [0.0, 2.67, -1.888], [-3.777, 1.78, -1.888], [-5.036, 6.231, -1.888], [-3.777, 5.341, -1.888], [-5.036, 2.67, -1.888], [-1.259, 1.78, -1.888], [-2.518, 6.231, -1.888], [-1.259, 5.341, -1.888], [-2.518, 2.67, -1.888], [-5.036, 3.561, -0.629], [-6.294, 0.89, -0.629], [-5.036, 0.0, -0.629], [-6.294, 4.451, -0.629], [-2.518, 3.561, -0.629], [-3.777, 0.89, -0.629], [-2.518, 0.0, -0.629], [-3.777, 4.451, -0.629], [0.0, 3.561, -0.629], [-1.259, 0.89, -0.629], [0.0, 0.0, -0.629], [-1.259, 4.451, -0.629], [-3.777, 5.341, 0.629], [-5.036, 2.67, 0.629], [-3.777, 1.78, 0.629], [-5.036, 6.231, 0.629], [-1.259, 5.341, 0.629], [-2.518, 2.67, 0.629], [-1.259, 1.78, 0.629], [-2.518, 6.231, 0.629], [-6.294, 5.341, 0.629], [-7.553, 2.67, 0.629], [-6.294, 1.78, 0.629], [-7.553, 6.231, 0.629], [-2.518, 0.0, 1.888], [-3.777, 4.451, 1.888], [-2.518, 3.561, 1.888], [-3.777, 0.89, 1.888], [0.0, 0.0, 1.888], [-1.259, 4.451, 1.888], [0.0, 3.561, 1.888], [-1.259, 0.89, 1.888], [-5.036, 0.0, 1.888], [-6.294, 4.451, 1.888], [-5.036, 3.561, 1.888], [-6.294, 0.89, 1.888], [-1.259, 1.78, 3.147], [-2.518, 6.231, 3.147], [-1.259, 5.341, 3.147], [-2.518, 2.67, 3.147], [-6.294, 1.78, 3.147], [-7.553, 6.231, 3.147], [-6.294, 5.341, 3.147], [-7.553, 2.67, 3.147], [-3.777, 1.78, 3.147], [-5.036, 6.231, 3.147], [-3.777, 5.341, 3.147], [-5.036, 2.67, 3.147], [-1.256, 4.443, 4.406], [-5.038, 3.574, 4.406], [-2.517, 3.572, 4.406], [-6.297, 0.883, 4.408], [-0.002, 0.007, 4.408], [-0.002, 3.568, 4.409], [-3.778, 4.447, 4.41], [-2.52, 0.006, 4.41], [-6.298, 4.445, 4.411], [-1.261, 0.878, 4.412], [-3.777, 0.884, 4.412], [-5.036, 0.01, 4.412], [-0.005, 2.665, 5.661], [-1.257, 5.343, 5.662], [-0.003, 6.23, 5.663], [-5.038, 2.669, 5.664], [-3.778, 1.787, 5.665], [-6.3, 1.784, 5.666], [-5.037, 6.227, 5.667], [-1.261, 1.78, 5.667], [-2.519, 6.223, 5.668], [-6.299, 5.347, 5.669], [-2.517, 2.667, 5.669], [-3.781, 5.343, 5.669], [-3.776, 0.89, 6.919], [-0.006, 3.562, 6.92], [-0.002, 7.12, 6.922], [-5.039, 0.004, 6.923], [-1.261, 0.886, 6.924], [-3.781, 4.446, 6.925], [-2.522, 0.0, 6.925], [-6.3, 0.892, 6.925], [-6.296, 4.446, 6.925], [-1.265, 4.45, 6.925], [-2.521, 3.564, 6.926], [-5.04, 3.563, 6.93], [-0.001, 6.217, 8.181], [-0.003, 2.659, 8.182], [-2.517, 2.657, 8.184], [-3.771, 5.354, 8.185], [-3.779, 1.795, 8.185], [-5.037, 6.212, 8.185], [-2.516, 6.217, 8.186], [-5.043, 2.653, 8.188], [-1.261, 1.797, 8.189], [-1.264, 5.361, 8.189], [-6.3, 1.797, 8.191], [-6.296, 5.356, 8.194], [-0.0, 3.594, 9.363], [-2.515, 3.596, 9.364], [-0.009, 0.033, 9.365], [-5.048, 0.036, 9.368], [-5.04, 3.601, 9.37], [-3.776, 4.416, 9.37], [-3.786, 0.854, 9.374], [-1.257, 4.415, 9.374], [-1.271, 0.852, 9.374], [-2.53, 0.029, 9.375], [-6.3, 4.417, 9.376], [-6.309, 0.861, 9.383], [-7.542, 6.604, 10.617], [-7.549, 3.059, 10.626], [-3.782, 1.363, 10.646], [-3.768, 4.914, 10.653], [-2.503, 3.092, 10.655], [-2.515, 6.629, 10.662], [-5.035, 6.661, 10.664], [-5.036, 3.068, 10.673], [-6.288, 4.915, 10.677], [-1.274, 1.345, 10.683], [-6.305, 1.365, 10.686], [-1.262, 4.901, 10.688], [-5.428, 4.042, 12.939], [-5.429, 0.482, 12.94], [-1.667, 0.482, 12.961], [-1.667, 4.043, 12.964], [-7.321, 2.266, 13.589], [-7.321, 5.826, 13.589], [-3.551, 5.824, 13.612], [-3.551, 2.263, 13.612], [-7.321, 0.483, 15.156], [-7.321, 4.044, 15.157], [-3.55, 0.483, 15.18], [-3.55, 4.043, 15.18], [-1.655, 2.262, 16.003], [-1.655, 5.823, 16.003], [-5.438, 5.825, 16.004], [-5.438, 2.264, 16.004], [-3.546, 5.823, 18.138], [-7.323, 5.823, 18.138], [-3.546, 2.262, 18.138], [-7.323, 2.262, 18.138], [-1.657, 0.482, 18.168], [-5.433, 0.482, 18.168], [-1.657, 4.042, 18.168], [-5.433, 4.042, 18.168], [-3.546, 0.482, 20.31], [-7.322, 0.482, 20.31], [-3.546, 4.043, 20.31], [-7.322, 4.043, 20.31], [-1.658, 5.824, 21.097], [-5.434, 5.824, 21.097], [-1.658, 2.263, 21.097], [-5.434, 2.263, 21.097], [-1.657, 0.482, 22.672], [-5.434, 0.482, 22.672], [-1.657, 4.043, 22.672], [-5.434, 4.043, 22.672], [-7.322, 5.823, 23.46], [-3.545, 5.823, 23.46], [-7.322, 2.262, 23.46], [-3.545, 2.262, 23.46], [-1.658, 5.823, 25.6], [-5.435, 5.823, 25.6], [-1.658, 2.262, 25.6], [-5.435, 2.262, 25.6], [-7.322, 0.482, 25.63], [-3.545, 0.482, 25.63], [-7.322, 4.042, 25.63], [-3.545, 4.042, 25.63]]}, "structure_relaxed_in_r2scan": {"lattice_angstrom": [[0.0, 7.121, 0.0], [-7.553, 0.0, 0.0], [-1.662, -1.865, 43.779]], "species": ["Zr", "Zr", "Zr", "Zr", "Si", "Si", "Si", "Si", "Si", "Si", "Si", "Si", "Zr", "Zr", "Zr", "Zr", "F", "F", "F", "F", "F", "F", "F", "F", "F", "F", "F", "F", "C", "C", "C", "C", "C", "C", "C", "C", "C", "C", "C", "C", "C", "C", "C", "C", "C", "C", "C", "C", "C", "C", "C", "C", "C", "C", "C", "C", "C", "C", "C", "C", "C", "C", "C", "C", "C", "C", "C", "C", "C", "C", "C", "C", "C", "C", "C", "C", "C", "C", "C", "C", "C", "C", "C", "C", "C", "C", "C", "C", "C", "C", "C", "C", "C", "C", "C", "C", "C", "C", "C", "C", "C", "C", "C", "C", "C", "C", "C", "C", "C", "C", "C", "C", "C", "C", "C", "C", "C", "C", "C", "C", "C", "C", "C", "C", "C", "C", "C", "C", "C", "C", "C", "C", "C", "C", "C", "C", "C", "C", "C", "C", "C", "C", "C", "C", "C", "C", "C", "C", "C", "C", "C", "C", "C", "C", "C", "C", "C", "C", "C", "C", "C", "C", "C", "C", "C", "C", "C", "C", "C", "C", "C", "C", "C", "C", "C", "C", "C", "C", "C", "C", "C", "C", "C", "C", "C", "C", "C", "C", "C", "C", "C", "C", "C", "C", "C", "C", "C", "C", "C", "C", "C", "C", "C", "C", "C", "C", "C", "C", "F", "F", "F", "F", "F", "F", "F", "F", "F", "F", "F", "F", "Zr", "Zr", "Zr", "Zr", "Si", "Si", "Si", "Si", "Si", "Si", "Si", "Si", "Zr", "Zr", "Zr", "Zr", "Si", "Si", "Si", "Si", "Si", "Si", "Si", "Si", "Zr", "Zr", "Zr", "Zr", "Si", "Si", "Si", "Si", "Si", "Si", "Si", "Si", "Zr", "Zr", "Zr", "Zr", "Si", "Si", "Si", "Si", "Si", "Si", "Si", "Si"], "cartesian_positions_angstrom": [[-0.014, 5.936, -15.466], [-0.012, 2.375, -15.466], [-3.789, 5.935, -15.464], [-3.791, 2.375, -15.465], [-5.679, 0.594, -14.549], [-5.679, 4.155, -14.549], [-1.901, 0.596, -14.551], [-1.901, 4.153, -14.552], [-5.678, 5.935, -12.848], [-5.678, 2.374, -12.848], [-1.902, 2.374, -12.847], [-1.902, 5.934, -12.857], [-3.79, 0.595, -12.503], [-3.79, 4.156, -12.503], [-0.013, 4.152, -12.504], [-0.014, 0.592, -12.502], [-3.779, 1.309, -9.417], [-3.774, 4.866, -9.416], [-6.296, 1.316, -9.407], [-1.247, 4.867, -9.404], [-1.259, 1.318, -9.406], [-6.296, 4.869, -9.408], [-7.545, 3.036, -9.334], [0.001, 6.583, -9.336], [-2.529, 6.577, -9.324], [-5.038, 3.026, -9.33], [-5.037, 6.588, -9.33], [-2.519, 3.022, -9.328], [-1.257, 4.418, -8.127], [-6.297, 0.859, -8.132], [-3.776, 0.856, -8.134], [-6.293, 4.417, -8.131], [-3.776, 4.418, -8.133], [-1.26, 0.859, -8.132], [-2.516, 3.584, -8.109], [-5.037, 0.024, -8.111], [-5.034, 3.583, -8.109], [-2.518, 0.02, -8.109], [-0.002, 0.022, -8.113], [-7.552, 3.584, -8.108], [-3.776, 1.794, -6.931], [-3.777, 5.355, -6.931], [-1.258, 5.356, -6.928], [-1.26, 1.794, -6.93], [-6.294, 1.796, -6.931], [-6.294, 5.354, -6.931], [-7.554, 2.66, -6.915], [-7.552, 6.22, -6.92], [-2.517, 6.218, -6.916], [-5.036, 6.22, -6.92], [-5.035, 2.66, -6.916], [-2.518, 2.66, -6.917], [-1.26, 0.888, -5.666], [-3.776, 4.449, -5.664], [-3.776, 0.887, -5.664], [-0.001, 0.001, -5.662], [-6.294, 4.451, -5.663], [-6.294, 0.889, -5.666], [-2.518, -0.002, -5.658], [-0.001, 3.563, -5.657], [-1.26, 4.452, -5.662], [-5.035, -0.001, -5.663], [-5.035, 3.56, -5.659], [-2.517, 3.56, -5.66], [-1.26, 1.78, -4.408], [-5.034, 6.233, -4.406], [-3.775, 1.781, -4.408], [-3.777, 5.342, -4.407], [-5.035, 2.669, -4.404], [-2.518, 2.671, -4.405], [-7.554, 2.668, -4.405], [-2.519, 6.231, -4.404], [-1.259, 5.344, -4.404], [-6.294, 5.344, -4.405], [-0.0, 6.233, -4.407], [-6.294, 1.78, -4.408], [0.0, 0.0, -3.147], [-1.259, 4.451, -3.147], [0.0, 3.561, -3.147], [-1.259, 0.89, -3.147], [-5.036, 0.0, -3.147], [-6.294, 4.451, -3.147], [-5.036, 3.561, -3.147], [-6.294, 0.89, -3.147], [-2.518, 0.0, -3.147], [-3.777, 4.451, -3.147], [-2.518, 3.561, -3.147], [-3.777, 0.89, -3.147], [-6.294, 1.78, -1.888], [0.0, 6.231, -1.888], [-6.294, 5.341, -1.888], [0.0, 2.67, -1.888], [-3.777, 1.78, -1.888], [-5.036, 6.231, -1.888], [-3.777, 5.341, -1.888], [-5.036, 2.67, -1.888], [-1.259, 1.78, -1.888], [-2.518, 6.231, -1.888], [-1.259, 5.341, -1.888], [-2.518, 2.67, -1.888], [-5.036, 3.561, -0.629], [-6.294, 0.89, -0.629], [-5.036, 0.0, -0.629], [-6.294, 4.451, -0.629], [-2.518, 3.561, -0.629], [-3.777, 0.89, -0.629], [-2.518, 0.0, -0.629], [-3.777, 4.451, -0.629], [0.0, 3.561, -0.629], [-1.259, 0.89, -0.629], [0.0, 0.0, -0.629], [-1.259, 4.451, -0.629], [-3.777, 5.341, 0.629], [-5.036, 2.67, 0.629], [-3.777, 1.78, 0.629], [-5.036, 6.231, 0.629], [-1.259, 5.341, 0.629], [-2.518, 2.67, 0.629], [-1.259, 1.78, 0.629], [-2.518, 6.231, 0.629], [-6.294, 5.341, 0.629], [-7.553, 2.67, 0.629], [-6.294, 1.78, 0.629], [-7.553, 6.231, 0.629], [-2.518, 0.0, 1.888], [-3.777, 4.451, 1.888], [-2.518, 3.561, 1.888], [-3.777, 0.89, 1.888], [0.0, 0.0, 1.888], [-1.259, 4.451, 1.888], [0.0, 3.561, 1.888], [-1.259, 0.89, 1.888], [-5.036, 0.0, 1.888], [-6.294, 4.451, 1.888], [-5.036, 3.561, 1.888], [-6.294, 0.89, 1.888], [-1.259, 1.78, 3.147], [-2.518, 6.231, 3.147], [-1.259, 5.341, 3.147], [-2.518, 2.67, 3.147], [-6.294, 1.78, 3.147], [-7.553, 6.231, 3.147], [-6.294, 5.341, 3.147], [-7.553, 2.67, 3.147], [-3.777, 1.78, 3.147], [-5.036, 6.231, 3.147], [-3.777, 5.341, 3.147], [-5.036, 2.67, 3.147], [-1.26, 4.451, 4.406], [-5.037, 3.561, 4.406], [-2.517, 3.56, 4.406], [-6.294, 0.89, 4.406], [-0.0, 0.001, 4.404], [-0.003, 3.56, 4.404], [-3.777, 4.449, 4.406], [-2.518, 0.003, 4.404], [-6.297, 4.45, 4.404], [-1.259, 0.891, 4.408], [-3.779, 0.89, 4.406], [-5.037, -0.001, 4.405], [-0.0, 2.673, 5.663], [-1.262, 5.342, 5.666], [-0.001, 6.23, 5.661], [-5.038, 2.669, 5.663], [-3.778, 1.782, 5.664], [-6.297, 1.781, 5.664], [-5.038, 6.231, 5.664], [-1.259, 1.785, 5.666], [-2.519, 6.233, 5.662], [-6.296, 5.339, 5.665], [-2.52, 2.671, 5.665], [-3.778, 5.342, 5.664], [-3.781, 0.891, 6.921], [-0.002, 3.56, 6.919], [-0.002, 7.121, 6.915], [-5.038, 0.001, 6.92], [-1.261, 0.889, 6.921], [-3.779, 4.452, 6.922], [-2.521, 0.003, 6.917], [-6.297, 0.889, 6.921], [-6.297, 4.449, 6.924], [-1.258, 4.45, 6.923], [-2.519, 3.564, 6.918], [-5.038, 3.562, 6.918], [-0.003, 6.22, 8.175], [-0.001, 2.661, 8.18], [-2.522, 2.66, 8.177], [-3.78, 5.357, 8.187], [-3.781, 1.794, 8.187], [-5.038, 6.219, 8.179], [-2.521, 6.219, 8.176], [-5.039, 2.659, 8.18], [-1.26, 1.798, 8.188], [-1.261, 5.356, 8.191], [-6.297, 1.793, 8.191], [-6.297, 5.357, 8.189], [-0.0, 3.586, 9.374], [-2.522, 3.586, 9.37], [-0.003, 0.023, 9.368], [-5.041, 0.025, 9.369], [-5.037, 3.583, 9.374], [-3.781, 4.421, 9.384], [-3.782, 0.858, 9.382], [-1.261, 4.417, 9.388], [-1.261, 0.858, 9.385], [-2.521, 0.027, 9.366], [-6.294, 4.418, 9.385], [-6.299, 0.858, 9.39], [-7.557, 6.588, 10.592], [-7.553, 3.034, 10.599], [-3.778, 1.323, 10.654], [-3.775, 4.894, 10.654], [-2.519, 3.039, 10.602], [-2.516, 6.602, 10.599], [-5.047, 6.609, 10.608], [-5.037, 3.043, 10.61], [-6.293, 4.878, 10.666], [-1.263, 1.311, 10.673], [-6.303, 1.315, 10.671], [-1.259, 4.876, 10.674], [-5.454, 4.072, 13.601], [-5.454, 0.511, 13.605], [-1.674, 0.514, 13.606], [-1.674, 4.075, 13.602], [-7.341, 2.293, 14.02], [-7.34, 5.853, 14.017], [-3.564, 5.853, 14.013], [-3.564, 2.293, 14.012], [-7.341, 0.511, 15.681], [-7.34, 4.073, 15.68], [-3.565, 0.513, 15.677], [-3.565, 4.073, 15.676], [-1.676, 2.292, 16.579], [-1.677, 5.852, 16.579], [-5.452, 5.853, 16.579], [-5.453, 2.293, 16.579], [-3.564, 5.852, 18.699], [-7.341, 5.852, 18.699], [-3.564, 2.292, 18.699], [-7.341, 2.292, 18.699], [-1.676, 0.511, 18.731], [-5.452, 0.512, 18.732], [-1.676, 4.072, 18.731], [-5.452, 4.072, 18.732], [-3.564, 0.511, 20.886], [-7.34, 0.511, 20.886], [-3.564, 4.072, 20.886], [-7.34, 4.072, 20.886], [-1.676, 5.852, 21.664], [-5.452, 5.852, 21.666], [-1.676, 2.291, 21.664], [-5.452, 2.291, 21.666], [-1.675, 0.511, 23.228], [-5.452, 0.511, 23.23], [-1.676, 4.071, 23.228], [-5.452, 4.071, 23.23], [-7.341, 5.851, 24.007], [-3.564, 5.851, 24.007], [-7.341, 2.291, 24.007], [-3.564, 2.291, 24.007], [-1.675, 5.852, 26.164], [-5.452, 5.851, 26.165], [-1.675, 2.291, 26.164], [-5.452, 2.29, 26.165], [-7.341, 0.51, 26.195], [-3.563, 0.51, 26.195], [-7.341, 4.071, 26.195], [-3.563, 4.071, 26.195]]}}, {"contact_face": "(010)", "contact_strains_percent": [2.7, -3.2], "area_angstrom2": 53.8, "formula": "C156F24Si40Zr24", "electron_barrier_eV": 0.34, "hole_barrier_eV": 4.96, "interface_energy_J_per_m2": -3.12, "k_mesh": [6, 4, 1], "largest_force_eV_per_angstrom": 0.295, "relaxation_settled": false, "thickest_mixed_layer_angstrom": 0.0, "contact_atoms": 64, "contact_atoms_over_3.6_angstrom_from_the_semiconductors": 64, "structure_from_the_learned_potential": {"lattice_angstrom": [[5.035, 0.0, 0.0], [0.0, 10.682, 0.0], [-0.746, 2.984, 40.102]], "species": ["Zr", "Zr", "Zr", "Zr", "Si", "Si", "Si", "Si", "Si", "Si", "Si", "Si", "Zr", "Zr", "Zr", "Zr", "F", "F", "F", "F", "F", "F", "F", "F", "F", "F", "F", "F", "C", "C", "C", "C", "C", "C", "C", "C", "C", "C", "C", "C", "C", "C", "C", "C", "C", "C", "C", "C", "C", "C", "C", "C", "C", "C", "C", "C", "C", "C", "C", "C", "C", "C", "C", "C", "C", "C", "C", "C", "C", "C", "C", "C", "C", "C", "C", "C", "C", "C", "C", "C", "C", "C", "C", "C", "C", "C", "C", "C", "C", "C", "C", "C", "C", "C", "C", "C", "C", "C", "C", "C", "C", "C", "C", "C", "C", "C", "C", "C", "C", "C", "C", "C", "C", "C", "C", "C", "C", "C", "C", "C", "C", "C", "C", "C", "C", "C", "C", "C", "C", "C", "C", "C", "C", "C", "C", "C", "C", "C", "C", "C", "C", "C", "C", "C", "C", "C", "C", "C", "C", "C", "C", "C", "C", "C", "C", "C", "C", "C", "C", "C", "C", "C", "C", "C", "C", "C", "C", "C", "C", "C", "C", "C", "C", "C", "C", "C", "C", "C", "C", "C", "C", "C", "C", "C", "F", "F", "F", "F", "F", "F", "F", "F", "F", "F", "F", "F", "Zr", "Zr", "Zr", "Zr", "Si", "Si", "Si", "Si", "Si", "Si", "Si", "Si", "Zr", "Zr", "Zr", "Zr", "Si", "Si", "Si", "Si", "Si", "Si", "Si", "Si", "Zr", "Zr", "Zr", "Zr", "Si", "Si", "Si", "Si", "Si", "Si", "Si", "Si", "Zr", "Zr", "Zr", "Zr", "Si", "Si", "Si", "Si", "Si", "Si", "Si", "Si"], "cartesian_positions_angstrom": [[0.183, 7.237, -14.797], [2.723, 9.92, -14.79], [2.691, 4.56, -14.788], [0.189, 1.899, -14.787], [2.696, 7.241, -13.965], [0.169, 4.558, -13.94], [0.214, 9.924, -13.926], [2.709, 1.895, -13.908], [3.958, 5.91, -12.429], [1.413, 3.199, -12.407], [1.449, 8.555, -12.403], [4.003, 0.599, -12.381], [3.964, 8.573, -11.82], [1.447, 5.879, -11.776], [3.93, 3.292, -11.682], [1.493, 0.501, -11.674], [0.007, 3.093, -9.414], [2.537, 10.224, -9.42], [0.006, 10.216, -9.399], [2.516, 3.091, -9.398], [2.514, 6.662, -9.4], [-0.005, 6.663, -9.394], [1.265, 1.385, -9.4], [3.755, 8.5, -9.403], [1.274, 4.937, -9.402], [3.777, 4.944, -9.375], [3.777, 1.391, -9.35], [1.252, 8.517, -9.345], [5.034, 3.594, -8.116], [2.524, 3.597, -8.114], [0.002, 0.027, -8.114], [2.522, 0.032, -8.119], [2.51, 7.156, -8.112], [1.263, 4.427, -8.119], [1.263, 0.856, -8.115], [-0.002, 7.155, -8.107], [3.773, 7.984, -8.112], [3.78, 4.424, -8.108], [3.78, 0.862, -8.1], [1.254, 7.987, -8.095], [0.008, 2.654, -6.922], [2.522, 6.217, -6.925], [2.514, 9.776, -6.923], [2.522, 2.656, -6.921], [0.002, 9.777, -6.918], [1.265, 1.796, -6.927], [3.775, 8.92, -6.924], [5.033, 6.215, -6.921], [1.259, 5.355, -6.921], [3.777, 5.354, -6.919], [3.78, 1.795, -6.917], [1.258, 8.913, -6.908], [2.522, 0.001, -5.66], [-0.0, 3.563, -5.66], [2.515, 7.123, -5.666], [1.263, 0.886, -5.665], [-0.002, 7.121, -5.66], [0.003, 0.001, -5.662], [3.775, 8.01, -5.66], [3.78, 0.89, -5.663], [2.517, 3.563, -5.661], [1.258, 4.447, -5.661], [3.776, 4.45, -5.662], [1.256, 8.01, -5.658], [2.516, 2.668, -4.407], [5.037, 2.667, -4.408], [-0.002, 9.787, -4.406], [3.775, 8.903, -4.408], [2.518, 9.788, -4.405], [5.033, 6.23, -4.406], [1.26, 1.781, -4.407], [2.514, 6.23, -4.41], [1.259, 8.901, -4.408], [3.776, 1.781, -4.405], [1.254, 5.343, -4.406], [3.775, 5.344, -4.402], [0.0, 7.121, -3.147], [3.777, 4.451, -3.147], [0.0, 0.0, -3.147], [3.777, 8.011, -3.147], [0.0, 3.561, -3.147], [3.777, 0.89, -3.147], [2.518, 7.121, -3.147], [1.259, 4.451, -3.147], [2.518, 0.0, -3.147], [1.259, 8.011, -3.147], [2.518, 3.561, -3.147], [1.259, 0.89, -3.147], [1.259, 8.902, -1.888], [0.0, 6.231, -1.888], [1.259, 1.78, -1.888], [0.0, 9.792, -1.888], [1.259, 5.341, -1.888], [0.0, 2.67, -1.888], [3.777, 8.902, -1.888], [2.518, 6.231, -1.888], [3.777, 1.78, -1.888], [2.518, 9.792, -1.888], [3.777, 5.341, -1.888], [2.518, 2.67, -1.888], [2.518, 0.0, -0.629], [1.259, 8.011, -0.629], [2.518, 3.561, -0.629], [1.259, 0.89, -0.629], [2.518, 7.121, -0.629], [1.259, 4.451, -0.629], [0.0, 0.0, -0.629], [3.777, 8.011, -0.629], [0.0, 3.561, -0.629], [3.777, 0.89, -0.629], [0.0, 7.121, -0.629], [3.777, 4.451, -0.629], [3.777, 1.78, 0.629], [2.518, 9.792, 0.629], [3.777, 5.341, 0.629], [2.518, 2.67, 0.629], [3.777, 8.902, 0.629], [2.518, 6.231, 0.629], [1.259, 1.78, 0.629], [0.0, 9.792, 0.629], [1.259, 5.341, 0.629], [0.0, 2.67, 0.629], [1.259, 8.902, 0.629], [0.0, 6.231, 0.629], [0.0, 3.561, 1.888], [3.777, 0.89, 1.888], [0.0, 7.121, 1.888], [3.777, 4.451, 1.888], [0.0, 0.0, 1.888], [3.777, 8.011, 1.888], [2.518, 3.561, 1.888], [1.259, 0.89, 1.888], [2.518, 7.121, 1.888], [1.259, 4.451, 1.888], [2.518, 0.0, 1.888], [1.259, 8.011, 1.888], [1.259, 5.341, 3.147], [0.0, 2.67, 3.147], [1.259, 8.902, 3.147], [0.0, 6.231, 3.147], [1.259, 1.78, 3.147], [0.0, 9.792, 3.147], [3.777, 5.341, 3.147], [2.518, 2.67, 3.147], [3.777, 8.902, 3.147], [2.518, 6.231, 3.147], [3.777, 1.78, 3.147], [2.518, 9.792, 3.147], [2.516, 0.001, 4.401], [3.774, 0.885, 4.408], [2.521, 3.565, 4.408], [3.778, 8.017, 4.406], [1.252, 8.01, 4.406], [1.267, 4.45, 4.404], [3.778, 4.448, 4.414], [0.004, 3.568, 4.4], [-0.005, 7.124, 4.404], [1.257, 0.887, 4.409], [5.031, -0.0, 4.406], [2.515, 7.132, 4.412], [3.776, 1.797, 5.659], [2.518, 9.782, 5.658], [5.032, 2.662, 5.667], [-0.004, 6.218, 5.663], [1.258, 5.358, 5.661], [2.522, 2.651, 5.664], [3.777, 8.918, 5.668], [1.257, 1.799, 5.67], [1.262, 8.925, 5.667], [5.042, 9.775, 5.675], [2.517, 6.22, 5.671], [3.77, 5.364, 5.676], [2.522, 0.032, 6.842], [3.78, 0.855, 6.837], [-0.007, 7.156, 6.846], [1.26, 4.422, 6.849], [1.268, 0.864, 6.854], [5.034, 3.594, 6.859], [3.77, 7.983, 6.853], [5.041, 0.041, 6.858], [2.516, 3.587, 6.854], [3.778, 4.419, 6.857], [1.253, 7.979, 6.853], [2.509, 7.159, 6.859], [2.536, 10.189, 8.107], [5.021, 6.655, 8.126], [3.779, 8.489, 8.129], [3.783, 1.367, 8.113], [1.269, 4.956, 8.11], [5.024, 3.096, 8.138], [1.264, 1.376, 8.139], [2.518, 3.089, 8.148], [0.023, 10.217, 8.164], [2.514, 6.665, 8.164], [1.231, 8.492, 8.157], [3.782, 4.942, 8.148], [1.926, 7.587, 10.428], [4.486, 4.846, 10.512], [1.956, 2.227, 10.529], [4.474, 10.231, 10.554], [4.444, 7.545, 11.139], [1.95, 10.236, 11.152], [1.968, 4.911, 11.148], [4.472, 2.211, 11.176], [0.7, 6.234, 12.675], [3.189, 8.88, 12.684], [3.218, 3.563, 12.704], [0.698, 0.875, 12.716], [0.701, 3.556, 13.549], [3.216, 6.225, 13.553], [0.679, 8.888, 13.553], [3.212, 0.884, 13.554], [4.479, 4.888, 15.695], [1.958, 2.219, 15.694], [4.47, 10.228, 15.696], [1.952, 7.56, 15.696], [4.471, 7.553, 15.706], [1.96, 4.888, 15.703], [4.476, 2.216, 15.702], [1.952, 10.222, 15.702], [0.697, 6.221, 17.85], [3.217, 3.55, 17.848], [0.698, 0.88, 17.848], [3.213, 8.891, 17.85], [3.215, 6.222, 18.663], [0.699, 3.551, 18.662], [3.215, 0.88, 18.663], [0.695, 8.892, 18.664], [4.474, 4.884, 20.2], [1.958, 2.214, 20.201], [4.473, 10.225, 20.202], [1.954, 7.554, 20.201], [1.957, 4.884, 21.013], [4.477, 2.215, 21.014], [1.955, 10.225, 21.016], [4.472, 7.554, 21.015], [3.225, 3.554, 23.159], [0.705, 0.884, 23.162], [3.213, 8.887, 23.16], [0.696, 6.217, 23.159], [3.213, 6.216, 23.168], [0.708, 3.545, 23.168], [3.221, 0.878, 23.167], [0.695, 8.884, 23.168]]}, "structure_relaxed_in_r2scan": {"lattice_angstrom": [[5.035, 0.0, 0.0], [0.0, 10.682, 0.0], [-0.786, 3.036, 41.132]], "species": ["Zr", "Zr", "Zr", "Zr", "Si", "Si", "Si", "Si", "Si", "Si", "Si", "Si", "Zr", "Zr", "Zr", "Zr", "F", "F", "F", "F", "F", "F", "F", "F", "F", "F", "F", "F", "C", "C", "C", "C", "C", "C", "C", "C", "C", "C", "C", "C", "C", "C", "C", "C", "C", "C", "C", "C", "C", "C", "C", "C", "C", "C", "C", "C", "C", "C", "C", "C", "C", "C", "C", "C", "C", "C", "C", "C", "C", "C", "C", "C", "C", "C", "C", "C", "C", "C", "C", "C", "C", "C", "C", "C", "C", "C", "C", "C", "C", "C", "C", "C", "C", "C", "C", "C", "C", "C", "C", "C", "C", "C", "C", "C", "C", "C", "C", "C", "C", "C", "C", "C", "C", "C", "C", "C", "C", "C", "C", "C", "C", "C", "C", "C", "C", "C", "C", "C", "C", "C", "C", "C", "C", "C", "C", "C", "C", "C", "C", "C", "C", "C", "C", "C", "C", "C", "C", "C", "C", "C", "C", "C", "C", "C", "C", "C", "C", "C", "C", "C", "C", "C", "C", "C", "C", "C", "C", "C", "C", "C", "C", "C", "C", "C", "C", "C", "C", "C", "C", "C", "C", "C", "C", "C", "F", "F", "F", "F", "F", "F", "F", "F", "F", "F", "F", "F", "Zr", "Zr", "Zr", "Zr", "Si", "Si", "Si", "Si", "Si", "Si", "Si", "Si", "Zr", "Zr", "Zr", "Zr", "Si", "Si", "Si", "Si", "Si", "Si", "Si", "Si", "Zr", "Zr", "Zr", "Zr", "Si", "Si", "Si", "Si", "Si", "Si", "Si", "Si", "Zr", "Zr", "Zr", "Zr", "Si", "Si", "Si", "Si", "Si", "Si", "Si", "Si"], "cartesian_positions_angstrom": [[0.22, 7.205, -15.366], [2.734, 9.869, -15.363], [2.744, 4.538, -15.368], [0.222, 1.861, -15.371], [2.738, 7.206, -14.463], [0.229, 4.532, -14.47], [0.213, 9.872, -14.461], [2.74, 1.862, -14.466], [3.99, 5.845, -12.869], [1.495, 3.217, -12.846], [1.485, 8.561, -12.86], [3.984, 0.506, -12.842], [4.002, 8.507, -12.325], [1.47, 5.894, -12.35], [4.012, 3.172, -12.362], [1.469, 0.558, -12.357], [0.001, 3.084, -9.387], [2.52, 10.2, -9.376], [0.001, 10.201, -9.374], [2.519, 3.085, -9.38], [2.514, 6.645, -9.394], [0.001, 6.64, -9.39], [1.259, 1.362, -9.39], [3.778, 8.477, -9.415], [1.26, 4.919, -9.387], [3.774, 4.934, -9.376], [3.776, 1.365, -9.37], [1.253, 8.495, -9.378], [5.033, 3.59, -8.128], [2.52, 3.59, -8.124], [0.001, 0.03, -8.121], [2.518, 0.03, -8.123], [2.515, 7.151, -8.134], [1.259, 4.42, -8.128], [1.26, 0.859, -8.127], [0.0, 7.15, -8.133], [3.776, 7.981, -8.142], [3.776, 4.424, -8.125], [3.778, 0.86, -8.118], [1.257, 7.984, -8.129], [0.001, 2.655, -6.932], [2.518, 6.218, -6.934], [2.516, 9.777, -6.932], [2.52, 2.655, -6.929], [0.002, 9.777, -6.931], [1.26, 1.792, -6.933], [3.777, 8.914, -6.94], [5.034, 6.217, -6.934], [1.258, 5.352, -6.934], [3.776, 5.352, -6.932], [3.778, 1.791, -6.929], [1.258, 8.911, -6.932], [2.518, -0.002, -5.667], [-0.001, 3.559, -5.67], [2.517, 7.122, -5.672], [1.26, 0.892, -5.669], [-0.0, 7.121, -5.671], [0.001, -0.003, -5.668], [3.776, 8.012, -5.672], [3.778, 0.892, -5.667], [2.518, 3.559, -5.669], [1.259, 4.451, -5.669], [3.776, 4.452, -5.67], [1.258, 8.012, -5.669], [2.518, 2.67, -4.408], [5.036, 2.669, -4.408], [-0.0, 9.789, -4.408], [3.776, 8.899, -4.41], [2.518, 9.789, -4.408], [5.036, 6.231, -4.409], [1.259, 1.779, -4.407], [2.517, 6.232, -4.41], [1.259, 8.898, -4.409], [3.777, 1.779, -4.407], [1.259, 5.339, -4.409], [3.776, 5.34, -4.409], [0.0, 7.121, -3.147], [3.777, 4.451, -3.147], [0.0, 0.0, -3.147], [3.777, 8.011, -3.147], [0.0, 3.561, -3.147], [3.777, 0.89, -3.147], [2.518, 7.121, -3.147], [1.259, 4.451, -3.147], [2.518, 0.0, -3.147], [1.259, 8.011, -3.147], [2.518, 3.561, -3.147], [1.259, 0.89, -3.147], [1.259, 8.902, -1.888], [0.0, 6.231, -1.888], [1.259, 1.78, -1.888], [0.0, 9.792, -1.888], [1.259, 5.341, -1.888], [0.0, 2.67, -1.888], [3.777, 8.902, -1.888], [2.518, 6.231, -1.888], [3.777, 1.78, -1.888], [2.518, 9.792, -1.888], [3.777, 5.341, -1.888], [2.518, 2.67, -1.888], [2.518, 0.0, -0.629], [1.259, 8.011, -0.629], [2.518, 3.561, -0.629], [1.259, 0.89, -0.629], [2.518, 7.121, -0.629], [1.259, 4.451, -0.629], [0.0, 0.0, -0.629], [3.777, 8.011, -0.629], [0.0, 3.561, -0.629], [3.777, 0.89, -0.629], [0.0, 7.121, -0.629], [3.777, 4.451, -0.629], [3.777, 1.78, 0.629], [2.518, 9.792, 0.629], [3.777, 5.341, 0.629], [2.518, 2.67, 0.629], [3.777, 8.902, 0.629], [2.518, 6.231, 0.629], [1.259, 1.78, 0.629], [0.0, 9.792, 0.629], [1.259, 5.341, 0.629], [0.0, 2.67, 0.629], [1.259, 8.902, 0.629], [0.0, 6.231, 0.629], [0.0, 3.561, 1.888], [3.777, 0.89, 1.888], [0.0, 7.121, 1.888], [3.777, 4.451, 1.888], [0.0, 0.0, 1.888], [3.777, 8.011, 1.888], [2.518, 3.561, 1.888], [1.259, 0.89, 1.888], [2.518, 7.121, 1.888], [1.259, 4.451, 1.888], [2.518, 0.0, 1.888], [1.259, 8.011, 1.888], [1.259, 5.341, 3.147], [0.0, 2.67, 3.147], [1.259, 8.902, 3.147], [0.0, 6.231, 3.147], [1.259, 1.78, 3.147], [0.0, 9.792, 3.147], [3.777, 5.341, 3.147], [2.518, 2.67, 3.147], [3.777, 8.902, 3.147], [2.518, 6.231, 3.147], [3.777, 1.78, 3.147], [2.518, 9.792, 3.147], [2.517, -0.0, 4.408], [3.777, 0.889, 4.407], [2.517, 3.561, 4.41], [3.777, 8.012, 4.404], [1.257, 8.013, 4.406], [1.258, 4.452, 4.407], [3.778, 4.449, 4.409], [0.001, 3.559, 4.408], [-0.001, 7.119, 4.406], [1.258, 0.89, 4.406], [5.037, -0.001, 4.412], [2.516, 7.121, 4.409], [3.778, 1.789, 5.671], [2.517, 9.779, 5.677], [5.035, 2.656, 5.677], [0.001, 6.216, 5.672], [1.259, 5.352, 5.667], [2.52, 2.656, 5.684], [3.774, 8.915, 5.663], [1.257, 1.791, 5.673], [1.259, 8.917, 5.667], [5.034, 9.775, 5.689], [2.516, 6.218, 5.677], [3.776, 5.354, 5.673], [2.518, 0.026, 6.875], [3.776, 0.856, 6.862], [0.0, 7.156, 6.859], [1.258, 4.426, 6.86], [1.258, 0.856, 6.868], [5.038, 3.592, 6.872], [3.777, 7.984, 6.846], [5.033, 0.027, 6.89], [2.517, 3.596, 6.881], [3.78, 4.422, 6.868], [1.257, 7.988, 6.853], [2.516, 7.161, 6.868], [2.521, 10.228, 8.15], [5.031, 6.681, 8.133], [3.78, 8.528, 8.081], [3.764, 1.413, 8.092], [1.257, 4.975, 8.094], [5.047, 3.118, 8.148], [1.268, 1.414, 8.107], [2.51, 3.14, 8.171], [-0.003, 10.258, 8.22], [2.525, 6.698, 8.155], [1.254, 8.544, 8.093], [3.783, 4.96, 8.122], [1.958, 7.558, 10.942], [4.453, 4.914, 10.942], [1.957, 2.216, 10.947], [4.476, 10.263, 10.932], [4.476, 7.583, 11.486], [1.957, 10.232, 11.503], [1.937, 4.894, 11.498], [4.474, 2.242, 11.512], [0.69, 6.24, 13.079], [3.216, 8.904, 13.078], [3.206, 3.567, 13.085], [0.697, 0.894, 13.084], [0.69, 3.565, 13.972], [3.208, 6.235, 13.974], [0.697, 8.909, 13.972], [3.214, 0.895, 13.973], [4.469, 4.902, 16.105], [1.952, 2.23, 16.107], [4.471, 10.24, 16.107], [1.952, 7.571, 16.106], [4.47, 7.57, 16.122], [1.952, 4.899, 16.122], [4.47, 2.229, 16.122], [1.953, 10.24, 16.121], [0.694, 6.234, 18.282], [3.211, 3.564, 18.282], [0.694, 0.894, 18.282], [3.212, 8.904, 18.282], [3.212, 6.234, 19.104], [0.694, 3.564, 19.104], [3.212, 0.893, 19.104], [0.694, 8.904, 19.104], [4.471, 4.899, 20.643], [1.953, 2.229, 20.642], [4.471, 10.24, 20.641], [1.953, 7.569, 20.642], [1.953, 4.899, 21.459], [4.47, 2.228, 21.459], [1.953, 10.24, 21.459], [4.471, 7.57, 21.459], [3.212, 3.562, 23.62], [0.694, 0.894, 23.621], [3.212, 8.905, 23.62], [0.694, 6.235, 23.62], [3.213, 6.232, 23.638], [0.693, 3.562, 23.638], [3.211, 0.893, 23.636], [0.695, 8.904, 23.636]]}}], "notes_on_the_results": {"notes": ["the relaxation of cells 1, 2 and 3 stopped before it had settled, so those values aren't a fully relaxed interface's", "at electron barriers under 0.36 eV the Fermi level is inside r²SCAN's own conduction band, whose electrons may hold the barrier up", "the search could add or remove atoms at the chemical potentials given, as if from a reservoir, and the interface energy includes what that gained; had the two crystals been their only source, with pure elements left over, the same cells would give −2.56 J/m², or less if those elements reacted in turn"]}, "run_times": ["structure search with the learned potential PET-MAD, 6 runs (208 to 268 atoms): 1,304 to 3,584 s each on 16 vCPUs (AMD EPYC, Intel Xeon).", "r²SCAN relaxation in our DFT code, 3 runs (244 to 268 atoms): 801 to 1,769 s each on 16 vCPUs (AMD EPYC).", "r²SCAN single point in our DFT code, 3 runs (244 to 268 atoms): 905 to 2,368 s each on 16 vCPUs (AMD EPYC, Intel Xeon)."]}